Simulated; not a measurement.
{"formula": "LiAlSn", "space_group": "F-43m", "property": "band gap", "method": {"name": "HSE06, without phonons or spin–orbit coupling, but for the values that name the coupling", "program": "dft", "known_error": "In our tests on 27 semiconductors to which it gave under 1 eV, HSE06 missed the measured gap by 0.2 eV on average."}, "notes": ["HSE06's band edges were sought on its k-mesh, at points where the ground state's bands lie at or near their edges, and where its own levels pointed to a narrower gap. So a place that symmetry doesn't fix is usually taken from those bands, and is only rough.", "The change that spin–orbit coupling makes to the gap is from HSE06 made self-consistent with it.", "In our tests on 16 gaps under 4 eV, HSE06 with the coupling was 0.2 eV narrower than measured on average, and it can be 1 eV narrower in an ionic crystal.", "Coordinates of k are in the reciprocal axes of the conventional cell."], "values": {"band_gap_eV": 0.46, "gap_type": "indirect", "valence_top_at": "Γ", "conduction_bottom_at": "near k = (0.89, 0, 0)", "least_direct_gap_eV": 1.73, "least_direct_gap_at": "Γ", "band_gap_with_spin_orbit_eV": 0.31, "least_direct_gap_with_spin_orbit_eV": 1.58}, "structure": {"cell": {"a": 6.403}, "sites": [["Li", "4a", 0, 0, 0], ["Al", "4c", 0.25, 0.25, 0.25], ["Sn", "4b", 0.5, 0.5, 0.5]], "relaxed_in": "r²SCAN", "starting_structure": "a calculated one from the Alexandria database"}, "ground_state": {"method": "r²SCAN", "program": "dft", "energy_above_hull_meV_per_atom": 32, "band_gap_eV": 0.31, "band_gap_with_spin_orbit_eV": 0.16, "magnetic_order": "none"}, "notes_on_the_results": {"notes": ["The remaining notes are on the crystal's structure and ground state.", "The crystal lies 32 meV per atom above another structure of this formula, one built by analogy with a form of LiAlGe, in space group F-43m too but with its atoms arranged differently."]}, "run_times": {"this_property": ["HSE06 single point with band energies, 2 runs (3 atoms): 6 s (4×4×4 k-mesh, bands at 1 k-point) and 7 s (6×6×6 k-mesh, bands at 3 k-points) on 16 vCPUs (Intel Xeon).", "HSE06+SOC single point with band energies (3 atoms, 4×4×4 k-mesh, bands at 1 k-point): 11 s on 16 vCPUs (Intel Xeon).", "Together these used 6.4 vCPU-minutes."]}}